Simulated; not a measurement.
{"formula": "Sc4ZnSnN2", "space_group": "P-6m2", "property": "Mössbauer parameters", "of": {"nucleus": "119Sn"}, "method": {"name": "r²SCAN", "program": "dft", "known_error": "In our tests its isomer shifts missed 27 measured ones by 0.12 mm/s on average, and its splittings were typically a quarter off, and too large for tin(II)."}, "notes": ["The parameters are for atoms at rest. Velocities are for the γ ray of 23.87 keV. The splitting has the sign of eQVzz, for the excited level's tabulated quadrupole moment Q of −132 mb (Stone, IAEA, INDC(NDS)-0833, 2021).", "The isomer shift is against CaSnO₃ or SnO₂, from the density at the nucleus by a straight line that is fitted to the measured shifts of 27 sites. How well it ranks similar crystals hasn't been tested.", "Spin–orbit coupling is left out, which can move the gradients at and beside Sn. In our tests it moved some heavy elements' by next to nothing, and Bi's in Bi₂Se₃ by over half."], "values": {"sites": {"Sn": {"isomer_shift_mm_per_s": 2.13, "quadrupole_splitting_mm_per_s": 2.7, "Vzz_1e21_V_per_m2": -32.6, "asymmetry": 0, "Vzz_axis": "along c"}}}, "structure": {"cell": {"a": 3.261, "c": 14.204}, "sites": [["Sc", "2g", 0, 0, 0.328], ["Sc", "2h", "1/3", "2/3", 0.1574], ["Zn", "1a", 0, 0, 0], ["Sn", "1d", "1/3", "2/3", 0.5], ["N", "2i", "2/3", "1/3", 0.2475]], "relaxed_in": "r²SCAN", "starting_structure": "a calculated one from the Open Quantum Materials Database"}, "ground_state": {"method": "r²SCAN", "program": "dft", "energy_above_hull_meV_per_atom": 137, "magnetic_order": "none"}, "notes_on_the_results": {"notes": ["By Löwdin's projections, Sn's valence shell holds 1.49 s and 3.00 p electrons, of which the p orbital along the axis of Vzz holds 1.32 electrons, and the two across it 0.84 each on average. These counts move charge from anions to cations, so they compare only between sites with like neighbours, and to about 0.03 electron. In our tests such counts followed large changes of a gradient, but not always those of about 10%. In a few test crystals an s electron was worth about +3.6 mm/s of shift, and a p electron −0.4."]}, "run_times": {"this_property": ["r²SCAN single point with electric field gradients (8 atoms, 3,750 k-points): 21 s on 16 vCPUs (Intel Xeon).", "r²SCAN single point with electric field gradients (8 atoms, 1,815 k-points): 49 s on 4 vCPUs (Intel Xeon).", "r²SCAN single point (8 atoms, 900 k-points, spin-polarised): 2.4 min on 4 vCPUs (Intel Xeon).", "Together these used 18 vCPU-minutes."]}}